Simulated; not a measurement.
{"subject": "A step of wet etching: the Si–Si bond of SiH₂–Si on an edge of a ten-atom cage cut from silicon and capped with H, as on a (100) face, attacked in water by H₂O₂ with HF, as an oxidant, with 3 further water molecules", "context": "The cluster is a free molecule that stands for one site of silicon, with no lattice to hold it. The etchant is met in mixtures of HF and H₂O₂. Clusters and etchants are crossed systematically, so this needn't be a workable etch, and one step's rate isn't a film's etch rate.", "cluster_smiles": "[SiH2]1[SiH]2[SiH2][SiH]3[SiH2][SiH]1[SiH2][SiH:2]([SiH2]2)[SiH2:1]3", "etchant_smiles": "[OH:3][OH:4].F", "numbered_atoms": "1 is the centre, 2 leaves it, and 3 or an atom like it attacks, and parts from 4. Protons on N, O, S and halogens are free to move, so the names are of the starting forms.", "total_charge": 0, "method": {"search": "A learned potential (OrbMol-v2), with a correction for the solvent that we fitted to DFT, searched at random for the complexes, intermediates and saddles, with protons passing directly or by way of the other molecules. It kept only paths on which the named etchant breaks the named bond, though a water may bind the centre too, and which leave the cluster's other bonds whole. So an attack by another of the molecules, on another bond or on a capping group may be faster. Most of that search ran on a quicker network that we taught to copy the potential, which then refined the lowest. All structures are closed shells, so no path by way of radicals, or of the solid's own electrons and holes, was searched.", "structures_and_vibrations": "B3LYP-D4 in PySCF, in a C-PCM continuum of water with SMD's radii (but at least 2 Å for metals), then converged the lowest candidates, followed each saddle downhill to both its ends by relaxations in short steps, and gave the vibrations, by differences of its forces. Its basis is def2-SVP on H to F, and def2-TZVP on heavier atoms without the main groups' f functions, with diffuse functions on N, chalcogens and halogens. Every structure, vibration and energy here is from DFT or beyond. ", "energies": "Final energies are single points by PySCF, in the def2-TZVPD basis with density fitting, in SMD's continuum of water at 25 °C, with SMD18's radii for Br and I and at least 2 Å for each metal. Elements past Kr have def2's scalar-relativistic core potentials, and there is no other relativity, no spin–orbit coupling and no counterpoise correction. The second continuum is C-PCM, with 1.2 times the van der Waals radii (1.32 Å for H, and at least 2.4 Å for metals) and no surface tensions. The values in a vacuum are on the same structures. There most ions with two or more negative charges don't bind their last electrons, which only the basis holds in. CCSD(T) is a composite estimate of its basis limit in a vacuum, with ωB97M-V's solvation energy added: Hartree–Fock in quadruple zeta, MP2's correlation extrapolated from triple and quadruple zeta (both by PySCF), and Psi4's DLPNO-CCSD(T) less its local MP2 in triple zeta, with its normal cut-offs, but for a tight one on pairs and looser ones on triples. The bases are jun-cc-pV(n+d)Z for H, B to F and Al to Cl, cc-pwCVnZ for the d block, and aug-cc-pwCVnZ less its highest diffuse shell for the heavier p block, with core potentials from Cu on. The d block's outer cores and the heavier p block's d shells are correlated, and other cores are frozen. On 14 small reactions of ours, the local approximation was 0.014 eV (0.6% of their mean size) from canonical CCSD(T) on average, and at most 0.04 eV (3%), and bound every complex a little too weakly.", "charges_and_bond_orders": "Charges, Wiberg's bond orders (both in intrinsic atomic orbitals) and frontier levels are ωB97M-V's in SMD. Atoms are numbered by their lines in that point's own structure, and angles are in degrees.", "free_energies": "A free energy adds to each method's energy the zero-point and thermal terms of a rigid rotor and harmonic oscillator, with Grimme's free-rotor entropy for soft modes, at 1 mol/L. Each state is the lowest arrangement that was found for it, with no symmetry number or entropy of conformers, so values are for one bond. Changes of conformer and of hydrogen bonds, the moves of protons away from an intermediate's centre or within the reactants' and products' complexes, and a metal's uptake of water are all taken to be fast.", "barriers_and_rates": "The barrier is the largest rise in free energy along the path, from the separate reactants, their complex, or any intermediate that is reached before that rise's top. B3LYP-D4, with estimated thermal terms, judges which minima off the path are so reached. But where such a minimum seemed deep enough to raise the barrier, and its way in lay within about 30 kJ/mol of that top, ωB97M-V at 25 °C settles it for all methods. Every method's barrier is along the path that is lowest by ωB97M-V, which needn't be its own lowest. Rates are Eyring's, with no tunnelling or recrossing. The continuum is that of pure water at 25 °C at every temperature, which is a rough stand-in for a hot or concentrated bath, and its own entropy is counted in the energy. Bringing molecules together costs a gas's entropy here, so a barrier from the separate reactants probably grows too fast with temperature, by roughly 15 kJ/mol in 100 K, and these rates give no reliable activation energy."}, "known_errors": "These calculations missed their check against measurements, in every method. On 31 measured rates of molecules in water, ωB97M-V's barriers are 13 kJ/mol (17%) off on average, which is over a hundredfold in rate. It orders 49 of 53 clearly different pairs of molecules' rates rightly, but its differences are about as far off as the measured ones are large. Against 19 etch rates of Si, Ge and their compounds, each taken as one site's barrier, it's 27 kJ/mol (30%) off, and orders only 16 of 21 clear pairs rightly, so it doesn't predict selectivities. Its 22 activation energies are 30 kJ/mol (51%) too low on average. No molecule tested an oxidation, fluoride's attack on Si, or any bond of Si or Ge but Si–O, and nothing tested HfO₂, ZrO₂, a low-k film or any III–V compound but AlN. For Si–Si and Si–H bonds, ωB97M-V's barriers are 4 kJ/mol (5%) off on average against five etch rates of silicon, in baths with no oxidant. In our oxidations by peroxides, ωB97M-V is on average 14 kJ/mol (about 12% of the barrier) above CCSD(T) at 100 highest saddles whose O–O is over 1.7 Å, by up to 49, but on average level with it at 292 shorter ones. So a barrier with a long O–O is probably too high, and its choice between two mechanisms with unlike O–O lengths is unreliable. The products' complex is the lowest oxidised form that was found, which may lie further steps beyond the last saddle. In our own tests, three new searches in place of the one, with an earlier and less thorough way of following them up, moved 102 barriers by 4 kJ/mol (6%) on average, 13 of them by over 10, and by at most 26. Converging and vibrating the structures again in a triple-zeta basis on every atom moved 21 smaller cases' barriers by 1.2 kJ/mol (1.4%) on average, and by at most 4. The forces leave out the grid's response. Adding it, on a finer grid, moved 34 structures' free energies by 0.3 kJ/mol on average (0.4% of a typical barrier), and by at most 3.", "separate_reactants": {"about": "The zero of every level is the cluster alone at 1 mol/L, and the etchant together with its waters at 1 mol/L, each in the continuum. That leaves out the coming together of HF and H₂O₂ from a dilute bath, whose free energy is +10 kJ/mol by ωB97M-V at 1 mol/L, from three waters round each.", "cluster": {"centre": "Si10", "centre's_charge": 0.24, "centre's_neighbours": [{"atoms": "Si10–Si8", "group": "SiH(Si)(Si), which leaves", "length_ang": 2.347, "bond_order": 0.99, "charge": 0.03}, {"atoms": "Si10–Si4", "group": "SiH(Si)(Si)", "length_ang": 2.348, "bond_order": 0.99, "charge": 0.03, "angle_from_the_leaving_atom": 110}, {"atoms": "Si10–H25", "group": "H", "length_ang": 1.49, "bond_order": 0.96, "charge": -0.1, "angle_from_the_leaving_atom": 110}, {"atoms": "Si10–H26", "group": "H", "length_ang": 1.49, "bond_order": 0.96, "charge": -0.1, "angle_from_the_leaving_atom": 110}], "highest_filled_eV": -9.508, "lowest_empty_eV": 0.382}, "etchant_with_its_waters": {"molecules": "H₂O₂ + HF + 3 H₂O", "highest_filled_eV": -10.851}}, "mechanism": "oxidation in one step", "lowest_path_found": [{"point": "the reactants' complex", "molecules": "Si₁₀H₁₆ + H₂O₂ + HF + 3 H₂O", "free_energy_at_25_C_kJ_per_mol": {"ωB97M-V": 27.1, "PBE0-D3(BJ)": 29.1, "r²SCAN-D4": 29.6, "LC-ωPBE-D3(BJ)": 25.5, "ωB97M-V in C-PCM": 32.1}, "energy_without_thermal_terms_by_ωB97M-V_kJ_per_mol": -24.2, "centre": "Si10", "centre's_charge": 0.24, "centre's_neighbours": [{"atoms": "Si10–Si8", "group": "SiH(Si)(Si), which leaves", "length_ang": 2.346, "bond_order": 0.99, "charge": 0.03}, {"atoms": "Si10–Si4", "group": "SiH(Si)(Si)", "length_ang": 2.347, "bond_order": 0.99, "charge": 0.03, "angle_from_the_leaving_atom": 110}, {"atoms": "Si10–H31", "group": "H", "length_ang": 1.487, "bond_order": 0.96, "charge": -0.1, "angle_from_the_leaving_atom": 113}, {"atoms": "Si10–H32", "group": "H", "length_ang": 1.492, "bond_order": 0.95, "charge": -0.11, "angle_from_the_leaving_atom": 108}]}, {"point": "saddle 1", "what": "Between the two ends of its descents, Si8–O11 forms, Si10–O11 forms, Si10–Si8 breaks, O11–O12 breaks, H34 moves from O15 to O12, H35 moves from O16 to F13, H38 moves from F13 to O15 and H40 moves from O11 to O16.", "unstable_mode_per_cm": "513i", "that_mode_mostly_changes": ["O11–O12", "Si8–O11"], "free_energy_at_25_C_kJ_per_mol": {"ωB97M-V": 123.5, "PBE0-D3(BJ)": 112.1, "r²SCAN-D4": 82.9, "LC-ωPBE-D3(BJ)": 142.2, "ωB97M-V in C-PCM": 136.9}, "energy_without_thermal_terms_by_ωB97M-V_kJ_per_mol": 74.1, "centre": "Si10", "centre's_charge": 0.53, "centre's_neighbours": [{"atoms": "Si10–Si8", "group": "SiH(Si)(Si), which leaves", "length_ang": 2.475, "bond_order": 0.7, "charge": 0.01}, {"atoms": "Si10–Si4", "group": "SiH(Si)(Si)", "length_ang": 2.354, "bond_order": 0.95, "charge": 0.01, "angle_from_the_leaving_atom": 107}, {"atoms": "Si10–O11", "group": "O(O)", "length_ang": 1.819, "bond_order": 0.46, "charge": -0.55, "hydrogen_bonds_accepted": 1, "angle_from_the_leaving_atom": 71}, {"atoms": "Si10–H31", "group": "H", "length_ang": 1.536, "bond_order": 0.8, "charge": -0.23, "angle_from_the_leaving_atom": 89}, {"atoms": "Si10–H32", "group": "H", "length_ang": 1.505, "bond_order": 0.87, "charge": -0.18, "angle_from_the_leaving_atom": 140}], "other_changing_bonds": [{"atoms": "Si8–O11", "length_ang": 2.543, "bond_order": 0.16}, {"atoms": "O11–O12", "length_ang": 1.622, "bond_order": 0.8}, {"atoms": "O12–H34", "length_ang": 1.46, "bond_order": 0.22}, {"atoms": "F13–H35", "length_ang": 1.059, "bond_order": 0.49}, {"atoms": "O15–H34", "length_ang": 1.052, "bond_order": 0.61}, {"atoms": "O16–H35", "length_ang": 1.318, "bond_order": 0.33}], "other_imaginary_modes_counted_as_real_per_cm": ["12i"]}, {"point": "the products' complex", "molecules": "Si₁₀H₁₆O + HF + 4 H₂O", "free_energy_at_25_C_kJ_per_mol": {"ωB97M-V": -443.6, "PBE0-D3(BJ)": -422.8, "r²SCAN-D4": -432.8, "LC-ωPBE-D3(BJ)": -436.4, "ωB97M-V in C-PCM": -442.6}, "energy_without_thermal_terms_by_ωB97M-V_kJ_per_mol": -495.8, "centre": "Si10", "centre's_charge": 0.85, "centre's_neighbours": [{"atoms": "Si10–Si8", "group": "SiH(O)(Si)(Si), which leaves", "length_ang": 3.152, "bond_order": 0, "charge": 0.67}, {"atoms": "Si10–Si4", "group": "SiH(Si)(Si)", "length_ang": 2.35, "bond_order": 0.95, "charge": -0.02}, {"atoms": "Si10–O11", "group": "O(Si)", "length_ang": 1.665, "bond_order": 0.71, "charge": -0.99, "hydrogen_bonds_accepted": 1}, {"atoms": "Si10–H31", "group": "H", "length_ang": 1.487, "bond_order": 0.91, "charge": -0.15}, {"atoms": "Si10–H32", "group": "H", "length_ang": 1.48, "bond_order": 0.93, "charge": -0.14}]}], "barrier": {"at_25_C_kJ_per_mol": {"ωB97M-V": 123.5, "PBE0-D3(BJ)": 112.1, "r²SCAN-D4": 82.9, "LC-ωPBE-D3(BJ)": 142.2, "ωB97M-V in C-PCM": 136.9}, "range_over_the_methods_kJ_per_mol": 59.3, "that_range_as_percent_of_ωB97M-V's_barrier": 48, "by_ωB97M-V_it_runs": "from the separate reactants to saddle 1", "its_parts_by_ωB97M-V_kJ_per_mol": {"energy_in_a_vacuum": 84.1, "the_continuum": -10.0, "zero_point_energy": -5.1, "thermal_enthalpy": 0.3, "minus_T_times_entropy": 54.1}, "the_same_rise_by_the_structures'_B3LYP-D4_kJ_per_mol": 125.1}, "rates": [{"celsius": 25, "barrier_by_ωB97M-V_kJ_per_mol": 123.5, "log10_of_the_rate_per_second_with_1_mol_per_L_of_etchant_with_its_parts_together": {"ωB97M-V": -8.8, "PBE0-D3(BJ)": -6.9, "r²SCAN-D4": -1.7, "LC-ωPBE-D3(BJ)": -12.1, "ωB97M-V in C-PCM": -11.2}}, {"celsius": 80, "barrier_by_ωB97M-V_kJ_per_mol": 134.0, "log10_of_the_rate_per_second_with_1_mol_per_L_of_etchant_with_its_parts_together": {"ωB97M-V": -7.0, "PBE0-D3(BJ)": -5.3, "r²SCAN-D4": -1.0, "LC-ωPBE-D3(BJ)": -9.7, "ωB97M-V in C-PCM": -8.9}}], "net_reaction": {"about": "That bond's reaction with the neutral reagent, between separate molecules in the continuum with no explicit water, each at 1 mol/L but for water, which is pure. The path's own products may differ from these, as by taking up water. Against eight measured equilibria, ωB97M-V's net reactions are 28 kJ/mol (109%) too favourable for the four in which HF replaces a borate's OH, and 6 (47%) off on average for the rest.", "smiles": "OO + [SiH2]1[SiH]2[SiH2][SiH]3[SiH2][SiH]1[SiH2][SiH]([SiH2]2)[SiH2]3 >> O + O1[SiH2][SiH]2[SiH2][SiH]3[SiH2][SiH]1[SiH2][SiH]([SiH2]2)[SiH2]3", "free_energy_at_25_C_kJ_per_mol": {"ωB97M-V": -463.4, "PBE0-D3(BJ)": -438.4, "r²SCAN-D4": -453.0, "LC-ωPBE-D3(BJ)": -452.1, "CCSD(T)": -468.3, "ωB97M-V in C-PCM": -465.5}, "energy_without_thermal_terms_by_ωB97M-V_kJ_per_mol": -477.6}, "other_saddles_or_held_points": {"about": "These are the structures' own B3LYP-D4 energies, with no thermal terms, above the reactants' complex. None is on the paths above.", "list": [{"between": ["the reactants' complex", "an adduct"], "is_a_saddle": true, "energy_kJ_per_mol": 84.9, "changing_bonds_ang": ["Si–O 1.95", "O–H 1.54", "F–H 1.11", "F–H 1.56", "O–H 1.20", "O–H 1.21", "O–H 1.24", "O–H 1.03"]}, {"between": ["the reactants' complex", "an intermediate with the bond whole"], "is_a_saddle": true, "energy_kJ_per_mol": 89.7, "changing_bonds_ang": ["Si–O 1.95", "O–H 1.56", "F–H 1.57", "F–H 1.10", "O–H 1.23", "O–H 1.26", "O–H 1.19"]}, {"between": ["the products' complex", "an adduct"], "is_a_saddle": true, "energy_kJ_per_mol": 91.8, "changing_bonds_ang": ["Si–Si 2.42", "Si–O 2.64", "Si–O 1.91", "O–O 1.56", "O–H 1.08", "O–H 1.39"]}, {"between": ["the products' complex", "an intermediate with the bond whole"], "is_a_saddle": true, "energy_kJ_per_mol": 107.2, "changing_bonds_ang": ["Si–Si 2.45", "Si–O 2.58", "O–O 1.66", "O–H 1.38", "O–H 1.08"]}]}, "starts_in_the_search": 7753, "series": ["A bond on an edge of a ten-atom cage cut from silicon and capped with H, as on a (100) face, in which what changes is the centre's groups", "Si–Si bonds of a centre with H in cages cut from silicon, in which what changes is the site", "MH₂–M′ in a ten-atom cage, as on a (100) face, in which what changes is the elements", "SiH₂–Si on an edge of a ten-atom cage cut from silicon and capped with H, as on a (100) face with each etchant"], "structures_ang": {"the separate cluster": ["Si 2.608 -0.470 -0.555", "Si 1.339 -1.629 1.045", "Si -0.480 -2.666 -0.016", "Si -1.821 -1.046 -1.058", "Si -0.543 0.114 -2.649", "Si 1.279 1.159 -1.601", "Si 0.479 2.664 0.014", "Si -0.793 1.516 1.619", "Si 0.545 -0.113 2.651", "Si -2.605 0.468 0.556", "H 3.126 -1.426 -1.574", "H 3.776 0.179 0.103", "H 2.189 -2.660 1.708", "H -1.287 -3.418 0.986", "H 0.016 -3.638 -1.030", "H -2.979 -1.706 -1.727", "H -0.052 -0.833 -3.688", "H -1.392 1.138 -3.322", "H 2.089 1.896 -2.615", "H -0.364 3.701 -0.643", "H 1.624 3.352 0.674", "H -1.299 2.478 2.642", "H -0.253 -0.840 3.678", "H 1.694 0.539 3.339", "H -3.433 -0.253 1.562", "H -3.466 1.494 -0.097"], "the reactants' complex": ["Si -3.564 0.570 -1.375", "Si -4.036 -0.725 0.527", "Si -3.220 -2.902 0.197", "Si -0.896 -2.835 -0.142", "Si -0.514 -1.557 -2.073", "Si -1.241 0.646 -1.720", "Si -0.285 1.644 0.174", "Si -0.661 0.304 2.063", "Si -2.986 0.226 2.400", "Si 0.056 -1.913 1.795", "O 3.186 -1.610 -0.577", "O 2.320 -0.476 -0.403", "F 3.438 3.228 -1.829", "O 2.761 1.040 -2.571", "O 3.680 3.325 0.909", "O 3.311 0.745 1.700", "H -4.239 -0.022 -2.564", "H -4.096 1.949 -1.188", "H -5.511 -0.771 0.749", "H -3.890 -3.515 -0.984", "H -3.535 -3.742 1.387", "H -0.388 -4.224 -0.342", "H -1.351 -2.136 -3.163", "H 0.899 -1.620 -2.522", "H -0.946 1.474 -2.927", "H 1.157 1.924 -0.026", "H -0.965 2.951 0.401", "H -0.010 0.912 3.259", "H -3.299 -0.584 3.612", "H -3.514 1.601 2.624", "H 1.538 -2.037 1.790", "H -0.443 -2.698 2.961", "H 2.717 -2.314 -0.092", "H 2.717 -0.013 0.401", "H 2.549 0.469 -1.781", "H 3.130 2.303 -2.148", "H 1.953 1.073 -3.107", "H 2.964 3.884 1.247", "H 3.568 3.334 -0.066", "H 3.468 1.690 1.442", "H 4.178 0.402 1.962"], "saddle 1": ["Si 2.955 -0.149 -2.581", "Si 0.774 0.643 -2.220", "Si -0.676 -1.202 -2.120", "Si -0.062 -2.673 -0.399", "Si 2.119 -3.415 -0.832", "Si 3.583 -1.581 -0.829", "Si 3.438 -0.413 1.203", "Si 1.263 0.418 1.535", "Si 0.799 1.883 -0.226", "Si -0.130 -1.621 1.705", "O -1.198 -0.192 1.352", "O -2.759 -0.520 1.054", "F -2.900 3.312 2.059", "O -2.924 2.258 -2.147", "O -3.705 1.655 0.228", "O -1.810 1.586 3.273", "H 3.030 -0.883 -3.877", "H 3.903 0.999 -2.666", "H 0.380 1.517 -3.366", "H -2.079 -0.727 -1.952", "H -0.618 -1.899 -3.439", "H -0.973 -3.859 -0.456", "H 2.211 -4.100 -2.154", "H 2.545 -4.400 0.203", "H 4.986 -2.044 -1.048", "H 4.421 0.711 1.171", "H 3.840 -1.310 2.323", "H 1.280 1.187 2.820", "H 1.836 2.948 -0.379", "H -0.505 2.574 -0.027", "H 1.054 -2.336 2.374", "H -1.176 -2.232 2.599", "H -3.090 -0.699 1.953", "H -3.295 0.746 0.565", "H -2.387 2.579 2.627", "H -2.074 2.728 -2.159", "H -2.771 1.454 -2.670", "H -3.418 2.367 0.868", "H -3.349 1.884 -0.704", "H -1.503 0.916 2.598", "H -1.016 1.891 3.742"], "the products' complex": ["Si 3.728 -1.480 -1.815", "Si 1.837 -0.274 -2.509", "Si -0.114 -1.499 -2.053", "Si -0.275 -2.186 0.188", "Si 1.682 -3.324 0.806", "Si 3.561 -1.957 0.478", "Si 3.417 0.052 1.687", "Si 1.737 1.508 0.907", "Si 1.857 1.804 -1.420", "Si -0.610 -0.434 1.717", "O 0.200 0.947 1.259", "O -2.446 1.965 -1.641", "F -3.570 2.977 2.107", "O -4.936 0.669 1.600", "O -3.767 -0.224 -0.716", "O -1.662 2.984 0.676", "H 3.829 -2.755 -2.578", "H 4.955 -0.682 -2.085", "H 1.904 -0.049 -3.982", "H -1.308 -0.705 -2.449", "H -0.089 -2.730 -2.892", "H -1.439 -3.109 0.331", "H 1.841 -4.555 -0.018", "H 1.585 -3.733 2.234", "H 4.781 -2.687 0.931", "H 4.698 0.795 1.519", "H 3.224 -0.221 3.138", "H 1.872 2.814 1.606", "H 3.129 2.509 -1.747", "H 0.719 2.650 -1.874", "H -0.116 -0.844 3.059", "H -2.039 -0.061 1.824", "H -1.681 1.662 -2.153", "H -2.921 1.137 -1.366", "H -2.725 2.978 1.483", "H -4.745 0.060 2.329", "H -4.458 1.496 1.832", "H -4.480 -0.526 -1.299", "H -4.217 0.066 0.117", "H -1.011 2.324 0.993", "H -1.945 2.637 -0.223"]}, "run_times": ["search by a learned potential (OrbMol-v2) plus a model of solvation (41 atoms): 882 s on 32 vCPUs (AMD EPYC).", "convergence of saddles, with the descents to their ends, by B3LYP-D4 in C-PCM water, in PySCF, 9 runs (41 atoms): 978 to 5,244 s each on 32 vCPUs (AMD EPYC, Intel Xeon).", "relaxation of the lowest candidates by B3LYP-D4 in C-PCM water, in PySCF, 2 runs (41 atoms): 1,494 to 1,887 s each on 32 vCPUs (AMD EPYC).", "vibrations by B3LYP-D4 in C-PCM water, in PySCF, 11 runs (26 to 41 atoms): 543 to 2,568 s each on 32 vCPUs (AMD EPYC, Intel Xeon).", "def2-TZVPD single points in PySCF, in four functionals in SMD water, and in ωB97M-V also in C-PCM and a vacuum, 8 runs (41 atoms): 828 to 1,523 s each on 16 vCPUs (AMD EPYC).", "search by a learned potential (OrbMol-v2) plus a model of solvation, 3 runs (15 to 27 atoms): 37 to 381 s each on 16 vCPUs (AMD EPYC, Intel Xeon).", "relaxation of the lowest candidates by B3LYP-D4 in C-PCM water, in PySCF, 2 runs (26 to 27 atoms): 52 to 148 s each on 16 vCPUs (AMD EPYC, Intel Xeon).", "relaxation of the lowest candidates by B3LYP-D4 in C-PCM water, in PySCF, 3 runs (3 to 15 atoms): 17 to 128 s each on 4 vCPUs (AMD EPYC).", "vibrations by B3LYP-D4 in C-PCM water, in PySCF, 3 runs (3 to 15 atoms): 7 to 336 s each on 4 vCPUs (AMD EPYC).", "search by a learned potential (OrbMol-v2) plus a model of solvation, 2 runs (3 to 4 atoms): 10 to 60 s each on 4 vCPUs (AMD EPYC).", "def2-TZVPD single points in PySCF, in four functionals in SMD water, and in ωB97M-V also in C-PCM and a vacuum, 4 runs (3 to 26 atoms): 18 to 874 s each on 4 vCPUs (AMD EPYC).", "def2-TZVPD single points in PySCF, in four functionals in SMD water, and in ωB97M-V also in C-PCM and a vacuum (27 atoms): 681 s on 8 vCPUs (Intel Xeon)."]}